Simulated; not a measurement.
{"formula": "Na3Mn(CO3)(PO4)", "space_group": "P2_1/m", "property": "Bader charges", "method": {"name": "r²SCAN+U (U = 1.7 eV on Mn), with Bader's analysis of the density", "program": "our DFT code", "known_error": "In our tests on over 100 crystals, our DFT code's and VASP's mean charges of an element differed by 0.01 e in the median, and by about 0.3 e at most, in perchlorates, where our DFT code's match a calculation with all the electrons."}, "notes": ["Sites are numbered by element in the order of the structure's list, and are given only where an element's atoms differ by 0.05 e or more.", "A Bader charge is not an oxidation state: in a salt it's usually smaller, and in an alloy it also counts how the atoms share the space.", "Our own script averages the atoms' charges, and gives any maximum of the density on a bond between two like atoms of a non-metal or metalloid to those atoms.", "The remaining notes are on the crystal's structure and ground state.", "In our tests on oxides of divalent Mn or Ni, the gap in r²SCAN with a U was mostly too narrow, by up to 1.8 eV.", "r²SCAN+U can choose the wrong magnetic order, or give one to a crystal that really has none."], "structure": {"cell": {"a": 5.116, "b": 6.726, "c": 8.972, "beta": 90.33}, "sites": [["Na", "2e", 0.2394, 0.25, 0.4174], ["Na", "4f", 0.247, 0.5005, 0.7579], ["Mn", "2e", 0.7771, 0.25, 0.8626], ["C", "2e", 0.7371, 0.25, 0.5611], ["P", "2e", 0.3004, 0.25, 0.0897], ["O", "2e", 0.1779, 0.25, 0.9326], ["O", "2e", 0.5301, 0.25, 0.6427], ["O", "2e", 0.6019, 0.25, 0.0728], ["O", "2e", 0.7176, 0.25, 0.4183], ["O", "2e", 0.9639, 0.25, 0.6246], ["O", "4f", 0.2186, 0.0661, 0.1813]], "relaxed_in": "r²SCAN+U (U = 1.7 eV on Mn)", "starting_structure": "a measured one from the Crystallography Open Database"}, "values": {"mean_charges_e": {"Na": 0.89, "Mn": 1.57, "C": 2.33, "P": 3.86, "O": -1.49}, "charges_of_unlike_sites_e": {"O1": -1.59, "O2": -1.35, "O3": -1.59, "O4": -1.37, "O5": -1.35, "O6": -1.6}, "mean_basin_volumes_Å3": {"Na": 8.5, "Mn": 10.5, "C": 3.6, "P": 2.8, "O": 16.0}}, "ground_state": {"method": "r²SCAN+U", "program": "our DFT code", "energy_above_hull_meV_per_atom": 0, "magnetic_order": "antiferromagnetic"}, "run_times": {"this_property": ["Our DFT code, r²SCAN+U single point with Bader charges (52 atoms, 72 k-points, spin-polarised): 87 s on 16 vCPUs (AMD EPYC)."]}}